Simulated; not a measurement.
{"material": "LaOs₂ on 6H-SiC(000-1)", "family": "contacts to silicon carbide", "design": {"semiconductor": "6H-SiC", "face": "(000-1)", "contact": "LaOs2"}, "name": "LaOs₂ on 6H-SiC(000-1)", "semiconductor": "6H-SiC", "semiconductor_face": "(000-1)", "contact": "LaOs2", "contact_structure": "relaxed from COD 1537874", "contact_space_group": "Fd-3m", "spin": "none, so any magnetic order is left out", "terminating_element": null, "segregated_element": null, "method": "Periodic cells of alternating semiconductor and contact, each with two interfaces and its own orientation of the contact, which takes the strain. The learned potential PET-MAD chose each cell's endings and arrangement. Our DFT code then relaxed all but the semiconductor's middle in r²SCAN (PAW, 480 eV). A barrier joins r²SCAN's Fermi level to the bulk's HSE06 band edges through the electrostatic potential in that middle, with spin–orbit coupling in the valence edge. It is the named face's, and the interface energy is the mean of that face's and the opposite one's. The interface energy is against the bulk semiconductor and the strained contact, whose strain energy is the learned potential's, at the chemical potentials given, which are in the middle of any range that is left free, and against the pure element for any added atoms. That with no reservoir has each cell at the potentials that favour it least, of those that the two crystals allow. A relaxation has settled once its forces are under 0.12 eV/Å and the next step promises under 0.03 eV, or once they are under 0.35 eV/Å and two steps have gained under 0.03 eV.", "check_against_measurements": {"summary": "This method failed its comparison with measurements on such contacts. Against 8 published barriers of cleanly laid or reacted contacts on bare 6H-SiC, it was 0.39 eV off (root mean square), and 0.18 eV too high on average. Seven more, on oxygen-covered 3C-SiC, were 0.71 eV too low. Over all 15, the difference between two contacts was 0.51 eV off, which is worse than the 0.41 eV of predicting none, and had the right sign in only 12 of 23 pairs that differ by 0.2 eV or more. Most compounds, and interface energies, are unchecked. The calculated gaps are 0.11 to 0.14 eV under the measured ones in Hara's thesis (Kyoto University). So these values are this method's, and aren't known to be a real contact's.", "properties": {}}, "notes": ["on this polar face the barrier is rough, as the potential's slope in the semiconductor's middle is followed in a straight line to the face", "every interface is clean and at 0 K; the search lets the outer 3 to 4 Å of each crystal mix, which for a reactive metal can take up most or all of the contact, as that may be only 11 Å thick", "the search is short and can miss the lowest arrangement, and the barriers have no image lowering or band bending", "the k-mesh is shifted to leave out the zone's centre, so states at a band's very edge aren't sampled; a negative barrier means that the Fermi level lies in the band, and its size is rough", "VASP supplied the band edges' small steps from the k-mesh to the true extrema, and the spin–orbit shift", "the search could add or remove outer atoms, so the element that meets the contact needn't be the one that usually ends this face"], "caution": "Some of these results are doubtful; see the notes after them.", "electron_barrier_eV": 1.86, "hole_barrier_eV": 1.05, "hse06_band_gap_eV": 2.91, "interface_energy_J_per_m2": 0.82, "interface_energy_with_no_reservoir_J_per_m2": 1.22, "values_are": "means over the cells", "cells_without_a_result": 0, "barrier_standard_error_eV": 0.27, "barrier_standard_error_is": "from the 0.27 eV by which such a contact's cells usually scatter", "chemical_potentials_against_the_elements_eV": {"Si": -0.36, "C": -0.36, "La": -0.05, "Os": -0.02}, "cells": [{"contact_face": "(111)", "contact_strains_percent": [-2.4, -2.4], "area_angstrom2": 24.6, "formula": "C21La10Os13Si24", "electron_barrier_eV": 1.86, "hole_barrier_eV": 1.05, "interface_energy_J_per_m2": 0.82, "rough_electron_barrier_at_the_opposite_face_eV": -0.3, "k_mesh": [6, 6, 1], "largest_force_eV_per_angstrom": 0.283, "relaxation_settled": true, "thickest_mixed_layer_angstrom": 2.7, "contact_atoms": 23, "contact_atoms_over_3.6_angstrom_from_the_semiconductors": 15, "structure_from_the_learned_potential": {"lattice_angstrom": [[4.615, 2.664, 0.0], [-4.615, 2.664, 0.0], [1.491, 0.933, 38.939]], "species": ["Os", "Os", "Os", "La", "Os", "La", "Si", "Si", "C", "C", "C", "Si", "Si", "Si", "Si", "C", "C", "C", "Si", "Si", "Si", "C", "C", "C", "Si", "Si", "Si", "C", "C", "C", "Si", "Si", "Si", "C", "C", "C", "Si", "Si", "Si", "C", "C", "C", "Si", "Si", "Si", "C", "C", "C", "La", "La", "Si", "Si", "Si", "La", "Os", "La", "Os", "Os", "Os", "La", "Os", "La", "Os", "Os", "Os", "La", "Os", "La"], "cartesian_positions_angstrom": [[2.268, 2.215, -12.933], [-2.415, 2.195, -12.921], [-0.038, 0.812, -12.829], [-0.072, 3.496, -11.212], [3.035, 3.534, -10.629], [1.498, 0.866, -9.983], [3.071, 3.552, -8.164], [0.001, 3.552, -8.013], [-1.513, 2.643, -7.26], [-0.029, -0.009, -7.266], [1.544, 2.698, -7.256], [-3.074, 3.554, -7.087], [-1.468, 2.62, -5.352], [-0.071, -0.037, -5.354], [1.543, 2.746, -5.351], [1.539, 0.888, -4.839], [-1.537, 0.888, -4.708], [0.0, 3.554, -4.714], [1.538, 0.888, -2.831], [-1.538, 0.888, -2.831], [0.0, 3.553, -2.831], [0.0, 1.776, -2.204], [1.538, 4.441, -2.204], [-1.538, 4.441, -2.204], [0.0, 1.776, -0.317], [1.538, 4.441, -0.317], [-1.538, 4.441, -0.317], [-1.538, 2.664, 0.307], [0.0, 0.0, 0.307], [1.538, 2.664, 0.307], [-1.538, 2.664, 2.2], [0.0, 0.0, 2.2], [1.538, 2.664, 2.2], [0.0, 1.776, 2.831], [1.538, 4.441, 2.831], [-1.538, 4.441, 2.831], [0.0, 1.774, 4.718], [1.538, 4.439, 4.724], [-1.538, 4.438, 4.727], [1.538, 0.89, 5.344], [-1.534, 0.885, 5.343], [-0.004, 3.547, 5.344], [-1.532, 0.926, 7.24], [1.5, 0.872, 7.242], [0.03, 3.523, 7.243], [0.008, 5.312, 7.876], [-1.556, 2.662, 7.879], [1.547, 2.677, 7.878], [3.078, 1.78, 9.614], [-3.077, 1.776, 10.437], [-0.739, 0.462, 12.32], [-0.768, 3.08, 12.322], [1.49, 1.795, 12.322], [-3.07, 1.78, 14.02], [0.01, 1.776, 14.348], [3.089, 1.783, 15.152], [0.719, 3.036, 16.797], [0.731, 0.513, 16.788], [-1.628, 1.784, 16.902], [3.102, 1.784, 18.578], [-3.05, 1.775, 19.071], [0.024, 1.778, 19.712], [2.243, 3.193, 21.388], [-2.367, 3.038, 21.395], [-0.177, 4.443, 21.532], [-0.004, 1.782, 23.173], [3.068, 1.783, 23.732], [-3.126, 1.766, 24.316]]}, "structure_relaxed_in_r2scan": {"lattice_angstrom": [[4.615, 2.664, 0.0], [-4.615, 2.664, 0.0], [1.542, 0.93, 39.105]], "species": ["Os", "Os", "Os", "La", "Os", "La", "Si", "Si", "C", "C", "C", "Si", "Si", "Si", "Si", "C", "C", "C", "Si", "Si", "Si", "C", "C", "C", "Si", "Si", "Si", "C", "C", "C", "Si", "Si", "Si", "C", "C", "C", "Si", "Si", "Si", "C", "C", "C", "Si", "Si", "Si", "C", "C", "C", "La", "La", "Si", "Si", "Si", "La", "Os", "La", "Os", "Os", "Os", "La", "Os", "La", "Os", "Os", "Os", "La", "Os", "La"], "cartesian_positions_angstrom": [[2.327, 2.204, -12.926], [-2.326, 2.211, -12.933], [0.012, 0.862, -12.922], [-0.008, 3.53, -11.232], [3.077, 3.548, -10.64], [1.534, 0.875, -10.111], [3.082, 3.552, -8.178], [0.003, 3.552, -8.033], [-1.517, 2.635, -7.262], [-0.03, -0.001, -7.263], [1.559, 2.694, -7.264], [-3.074, 3.553, -7.237], [-1.503, 2.635, -5.363], [-0.04, -0.021, -5.364], [1.55, 2.716, -5.364], [1.538, 0.893, -4.757], [-1.532, 0.888, -4.707], [0.0, 3.549, -4.719], [1.538, 0.888, -2.831], [-1.538, 0.888, -2.831], [0.0, 3.553, -2.831], [0.0, 1.776, -2.204], [1.538, 4.441, -2.204], [-1.538, 4.441, -2.204], [0.0, 1.776, -0.317], [1.538, 4.441, -0.317], [-1.538, 4.441, -0.317], [-1.538, 2.664, 0.307], [0.0, 0.0, 0.307], [1.538, 2.664, 0.307], [-1.538, 2.664, 2.2], [0.0, 0.0, 2.2], [1.538, 2.664, 2.2], [0.0, 1.776, 2.831], [1.538, 4.441, 2.831], [-1.538, 4.441, 2.831], [0.003, 1.781, 4.726], [1.539, 4.438, 4.733], [-1.542, 4.443, 4.737], [1.533, 0.887, 5.346], [-1.529, 0.893, 5.346], [-0.004, 3.552, 5.346], [-1.528, 0.926, 7.254], [1.502, 0.877, 7.254], [0.028, 3.527, 7.254], [0.009, 5.315, 7.89], [-1.554, 2.665, 7.89], [1.547, 2.679, 7.889], [3.074, 1.779, 9.623], [-3.073, 1.774, 10.462], [-0.773, 0.426, 12.36], [-0.792, 3.136, 12.362], [1.538, 1.796, 12.35], [-3.084, 1.789, 14.118], [-0.012, 1.79, 14.352], [3.073, 1.79, 15.259], [0.724, 3.059, 16.847], [0.726, 0.511, 16.85], [-1.515, 1.789, 16.868], [3.08, 1.787, 18.654], [-3.076, 1.785, 19.018], [0.011, 1.787, 19.808], [2.294, 3.166, 21.501], [-2.319, 3.077, 21.506], [-0.021, 4.452, 21.528], [0.019, 1.784, 23.276], [3.092, 1.782, 23.803], [-3.064, 1.78, 24.421]]}}], "notes_on_the_results": {"notes": ["in its cell the two crystals have mixed, so the interface isn't abrupt: the barrier there is that of the mixed layer found, and not of the contact's own crystal and face, and the interface energy includes the heat of that reaction, as far as this thin cell and short search let it go", "the search could add or remove atoms at the chemical potentials given, as if from a reservoir, and the interface energy includes what that gained; had the two crystals been their only source, with pure elements left over, the same cells would give 1.22 J/m², or less if those elements reacted in turn"]}, "run_times": ["structure search with the learned potential PET-MAD (68 atoms): 336 s on 16 vCPUs (AMD EPYC).", "r²SCAN relaxation in our DFT code (68 atoms): 468 s on 16 vCPUs (Intel Xeon).", "r²SCAN single point in our DFT code (68 atoms): 318 s on 16 vCPUs (Intel Xeon)."]}